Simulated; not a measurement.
{"title": "A matched pair for the selective deposition of Ru: Ru(tmm)(CO)₃, with SiMe₃(NMe₂) as the inhibitor, on H-terminated Ge and on SiO₂", "precursor": "Ru(tmm)(CO)₃ [tricarbonyl(trimethylenemethane)ruthenium]", "inhibitor": "SiMe₃(NMe₂) [(dimethylamino)trimethylsilane]", "co-reactant": "H₂ [hydrogen]", "series": ["Selective deposition: Ru(tmm)(CO)₃ [tricarbonyl(trimethylenemethane)ruthenium], after SiMe₃(NMe₂) [(dimethylamino)trimethylsilane], on two surfaces. The first is each member in turn, and the second is amorphous SiO₂ with 4.1 OH per nm²"], "method": "Plane-wave PAW DFT, on periodic slabs. Learned potentials quenched any glass and proposed the poses and paths, and r²SCAN+rVV10 refined the lowest, so it gives the structures, bond lengths and charges. The other functionals' energies are single points on those structures, with hybrids only where the slab has a gap. A lower pose or path may exist, and only a few sorts of first reaction were searched. On a layer those were up to three sorts at what is left of the surface, and one attack on the inhibitor.", "known_errors": "Such calculations failed our test of whether they predict a measured selectivity. A kinetic rule, which we fixed beforehand, turned their energies into a call of growth on one surface, on the other, or with no selectivity. It was right for 22 of 50 published cases (44%), where always saying “no selectivity” is right for 25. Of the 25 selective cases it got 6 and had 3 backwards, and it called 9 of the other 25 selective. Where all the functionals agreed it was right for 19 of 38. On 24 further cases it got 11, as does that same guess. This tests the slabs, the energies and that rule together, and says nothing of any one energy's accuracy. The simpler comparisons of rates that are given here weren't tested themselves, and neither they nor the methods' agreement should be read as a forecast of whether or where a film grows. Each surface is one small, ideal patch, which is taken to stay as it is. A rate is that of the most reactive site that was found, however scarce, so a face with few such sites can seem as reactive as one with many. Steps, grain boundaries, dirt, later reactions, the precursor's decomposition in the gas and the growth of nuclei are left out, so a ratio of first steps' rates isn't a film's selectivity. This method's transition states missed our check against measurements: r²SCAN+rVV10 put 18 of 19, mostly of small molecules on silicon and metals, lower against the gas than experiments do, and was off by 0.38 eV on average (76% of their mean size, or 3.7 decades in a rate at 250 °C), and rev-vdW-DF2 by 0.30 eV (59%). A second check judged r²SCAN+rVV10's mean errors by pass marks that we fixed beforehand. Its measurements are mostly of small molecules, and its desorptions mostly of weakly bound ones, near 200 K. The 55 free-energy barriers to desorption from metals were 22% off, mostly too high, which passes, but is no better than guessing one value for all (rev-vdW-DF2 was 30% off, mostly too low, and misses). Without Au and Ag r²SCAN+rVV10's error is 32%, which would miss. The 31 on bare oxides and graphite were 18% off, which passes (rev-vdW-DF2 was 29% off, and misses). The 20 prefactors of desorption were 1.5 decades off, mostly too high, which only just passes, but is no better than guessing one value for all. The 16 free-energy barriers to a first reaction on metals were 26% off, mostly too low, which misses (rev-vdW-DF2 was 26% off, mostly too low, and misses). The 14 free-energy barriers to a layer's decomposition on metals were 51% off, mostly too high, which misses, and is no better than guessing one value for all (rev-vdW-DF2 was 50% off, and misses). The worst was four times too high, in a perfect layer that left its fragments no free site, and 3 more layers gave no value. The 10 chances that a precursor reacts at a collision were 4.2 decades off, too high in 8, which misses, and is no better than guessing one value for all (rev-vdW-DF2 was 4.0 decades off, too high in 8, and misses). About half of those references are our estimates from the dose that saturates a face, whereas the calculation is for its best site. The 12 chances that H₂ or CH₄ reacts at a collision with a metal were 1.6 decades off, too high in 12, which passes (rev-vdW-DF2 was 1.0 decades off, too high in 10, and passes). The 43 full layers' densities were 27% off, which misses. On metals the outcome was right for 42 of 43 molecules that react on heating, and 18 of 27 that leave whole, which misses. Another 5 of its slowest cases hadn't ended. No rate was checked for a precursor of Mo, Ru or Hf, on a native oxide, or for any precursor on a layer. Our H-terminated Ge(100) is taken to keep all its H, but a dimer's loss of H₂ costs only 1.3 eV on average in r²SCAN+rVV10. So a hot face has some bare dimers, whose reactions are left out, and can outweigh those that are given. The SiO₂ slab isn't in its lowest form. The values here count from the slab as it was prepared, unless they say otherwise.", "definitions": "Energies are electronic ones, in eV, with no zero-point term. A binding energy, a top and a reaction energy count from the surface and the molecule apart, and are negative where they lie lower. A reaction's top is its highest saddle, or what stands in for one, and its products may lie higher still. Its barrier is that top above the whole molecule's bound state, as it's given. No barrier was searched between that state and the gas or a path's start, so the desorption barrier is taken as the binding's size. A reaction's values are those of the site where its path was followed, and its product may lie lower at another. A table of the fastest reaction's rates takes each method's own fastest at each temperature. But on a layer each reaction's way in from the gas was followed too, and gives the top where it's the harder step. A layer's loss counts from the intact layer, with any co-reactant apart. It's that of one of the better-held molecules, so a weaker one may go sooner, and the last ones later. A method that has no value for it is given r²SCAN+rVV10's in the fates. Those and the uptakes are a freshly dosed layer's, before any co-reactant. A star marks what is bound to the surface, and ·H a molecule or ligand that has taken up a hydrogen.", "rates": {"about": "Rates are by transition-state theory, from each named method's energies on r²SCAN+rVV10's structures, with a value for each temperature. The spread is the range of the methods' logarithms. rev-vdW-DF2 and optB88-vdW are close kin, so their agreement shows little. Gases are ideal, with their translation, rigid rotation, symmetry number and spin. Calculated vibrations are r²SCAN+rVV10's harmonic ones, of the whole molecule and of the surface's light atoms that it engages. A small imaginary one counts as real, and any under 50 cm⁻¹ is raised to that. Estimated vibrations come from a rule of ours, which turns a gas's rigid motions into soft vibrations and is fitted to calculated ones, so their prefactors are only typical ones. On 919 calculated states, most of them outside that fit, it misses the free energy's thermal part by 12% on average (about 13-fold in a rate at 280 °C), and by far more with bulky ligands, so it's shifted to match a like calculated state where there is one. For a bulky precursor that is bonded or reacting on an insulator's layer, that shift instead comes from fits of ours to how tightly its structure is held, made on about 4,000 calculated states. With each face left out in turn, they miss those states' thermal part by 5% on average (about threefold in a rate at 250 °C). They're less sure in the most crowded states, and at a top that is no saddle. Every site is taken to cover 0.2 nm², to match the calculated one, to ignore its neighbours and to trap each molecule that strikes it while it's empty. Desorption follows from that by detailed balance. “At once” marks a constant over kT/h, about 10¹³ s⁻¹, where this theory fails and no spread is given. A reaction's rate is how fast an unreacted site is converted for good, if that were its only reaction. A product can fall back until its by-product leaves, or until a further step uses it up, which is assumed to take a second. Only the time that a site spends unreacted is counted, so a rate can exceed that step's. A layer's group that leaves as a molecule counts as lost only once it's in the gas. The rate includes the wait for a molecule, so it can't exceed the collisions, and methods that all reach that limit may still differ on the barrier. Tunnelling, other conformers and a weakly bound molecule's free gliding are left out, so the spread isn't the whole error. These are single steps on an ideal face, and not rates of growth.", "celsius": [150, 250, 350], "pressures_Pa": {"precursor": 10, "inhibitor": 100, "co-reactant": 100}}, "surfaces": {"H-terminated Ge": {"is": "Ge(100)-(2×1), with one H on each dimer atom", "slab's_band_edges_from_the_vacuum_eV": {"r²SCAN+rVV10": {"highest_filled": -4.93, "lowest_empty": -3.54}, "HSE06-D3(BJ)": {"highest_filled": -5.11, "lowest_empty": -3.32}}}, "SiO₂": {"is": "amorphous SiO₂ with 4.1 OH per nm²", "note": "This is one patch of 1.5 nm² of one glass, whose sites differ from each other and from other patches'. It has strained small rings, and hollows about 5 Å deep.", "its_form_here": "These are the values of another form of the surface, 0.02 eV below the prepared one in r²SCAN+rVV10, to which it relaxed once a molecule was taken off.", "slab's_band_edges_from_the_vacuum_eV": {"r²SCAN+rVV10": {"highest_filled": -7.92, "lowest_empty": -1.73}, "HSE06-D3(BJ)": {"highest_filled": -8.86, "lowest_empty": -1.55}}}}, "precursor_on_the_clean_surfaces": {"H-terminated Ge": {"whole_molecule": {"held_by": "no bond or hydrogen bond, going by distances", "shortest_distances_Å": {"its Ru to the face's H": 3.31}, "binding_energy_eV": {"r²SCAN+rVV10": -0.44, "rev-vdW-DF2": -0.35, "optB88-vdW": -0.52, "HSE06-D3(BJ)": -0.54, "ωB97M-V": -0.52, "spread": "0.19 eV (43%)"}, "vibrations": "calculated", "desorption": {"log10_rate_constant_per_second": {"r²SCAN+rVV10": ["at once", "at once", "at once"], "rev-vdW-DF2": ["at once", "at once", "at once"], "optB88-vdW": [11.9, 12.9, "at once"], "HSE06-D3(BJ)": [11.7, 12.7, "at once"], "ωB97M-V": [11.9, 12.9, "at once"]}}}, "fastest_reaction_by_r²SCAN+rVV10_at_250_C": {"equation": "Ge–H* + Ru(tmm)(CO)₃ → Ge–Ru(CO)₃(tmm·H)*", "doubts": ["Some of these results are doubtful; see the notes after them."], "sort": "addition of the face's Ge–H to its tmm ligand and its Ru", "lengths_at_its_top_Å": {"Ge–H, parting": 1.93, "H–C, forming": 1.28, "Ru–Ge, forming": 4.3}, "reaction_energy_eV": {"r²SCAN+rVV10": -1.67, "rev-vdW-DF2": -1.52, "optB88-vdW": -1.74, "HSE06-D3(BJ)": -1.88, "spread": "0.36 eV (22%)"}, "vibrations": "calculated", "log10_prefactor_per_second_at_250_C": 13.8, "notes_on_the_results": {"doubts": ["Its reaction energy is that of a lower form of the product, to which no way was calculated."]}}, "other_reactions": [{"equation": "Ru(tmm)(CO)₃ → Ru(tmm)(CO)₂* + CO", "r²SCAN+rVV10": {"reaction_energy_with_the_by_product_in_the_gas_eV": 0.54}}]}, "SiO₂": {"cell": "1.45 nm², 101 atoms before the gas, 1×1 k-points and 540 eV", "whole_molecule": {"held_by": "1 hydrogen bond between its O and the face's H", "shortest_distances_Å": {"its O to the face's H": 2.04}, "bader_charge_of_the_bound_molecule_e": 0.04, "binding_energy_eV": {"r²SCAN+rVV10": -0.86, "rev-vdW-DF2": -0.73, "optB88-vdW": -1.06, "HSE06-D3(BJ)": -0.93, "ωB97M-V": -0.89, "spread": "0.33 eV (38%)"}, "vibrations": "calculated", "desorption": {"log10_prefactor_per_second_at_250_C": 17.6, "log10_rate_constant_per_second": {"r²SCAN+rVV10": [8.8, 10.5, 11.6], "rev-vdW-DF2": [10.3, 11.7, 12.7], "optB88-vdW": [6.3, 8.5, 9.9], "HSE06-D3(BJ)": [7.9, 9.8, 11.0], "ωB97M-V": [8.4, 10.2, 11.4], "spread": [4.0, 3.2, 2.8]}}}, "fastest_reaction_by_r²SCAN+rVV10_at_250_C": {"equation": "O–H* + Ru(tmm)(CO)₃ → O–Ru(CO)₃(tmm·H)*", "doubts": ["Some of these results are doubtful; see the notes after them."], "sort": "addition of the face's O–H to its tmm ligand and its Ru", "lengths_at_its_top_Å": {"O–H, parting": 1.51, "H–C, forming": 1.3, "Ru–O, forming": 3.41}, "bader_charge_of_the_gas's_atoms_at_its_end_e": 0.73, "reaction_energy_eV": {"r²SCAN+rVV10": -1.23, "rev-vdW-DF2": -1.05, "optB88-vdW": -1.39, "HSE06-D3(BJ)": -1.19, "ωB97M-V": -1.33, "spread": "0.34 eV (28%)"}, "vibrations": "calculated", "log10_prefactor_per_second_at_250_C": 12.0, "notes_on_the_results": {"doubts": ["By r²SCAN+rVV10 at 250 °C its product mostly falls back, so its rate rests on the assumed further step, and would be higher if that is quicker.", "Its reaction energy is that of a lower form of the product, to which no way was calculated."]}}, "other_reactions": [{"equation": "Ru(tmm)(CO)₃ → Ru(tmm)(CO)₂* + CO", "doubts": ["Some of these results are doubtful; see the notes after them."], "r²SCAN+rVV10": {"reaction_energy_with_the_by_product_in_the_gas_eV": 0.93}, "notes_on_the_results": {"doubts": ["Its saddle is very loose, or another motion's."]}}]}}, "inhibitor_on_the_clean_surfaces": {"H-terminated Ge": {"whole_molecule": {"held_by": "no bond or hydrogen bond, going by distances", "shortest_distances_Å": {"its N to the face's H": 2.22}, "binding_energy_eV": {"r²SCAN+rVV10": -0.46, "rev-vdW-DF2": -0.44, "optB88-vdW": -0.61, "HSE06-D3(BJ)": -0.59, "ωB97M-V": -0.52, "spread": "0.17 eV (37%)"}, "vibrations": "calculated", "desorption": {"log10_rate_constant_per_second": {"r²SCAN+rVV10": [12.5, "at once", "at once"], "rev-vdW-DF2": [12.8, "at once", "at once"], "optB88-vdW": [10.8, 12.0, 12.8], "HSE06-D3(BJ)": [11.0, 12.2, 12.9], "ωB97M-V": [11.8, 12.8, "at once"], "spread": [2.0, null, null]}}}, "fastest_reaction_by_r²SCAN+rVV10_at_250_C": {"equation": "Ge–H* + SiMe₃(NMe₂) → Ge–SiMe₃* + HNMe₂", "sort": "exchange of its NMe₂ with the face's Ge–H", "lengths_at_its_top_Å": {"Ge–H, parting": 2.45, "H–N, forming": 1.02, "Si–Ge, forming": 2.81}, "reaction_energy_with_the_by_product_in_the_gas_eV": {"r²SCAN+rVV10": -0.09, "rev-vdW-DF2": -0.13, "optB88-vdW": -0.19, "HSE06-D3(BJ)": -0.34, "ωB97M-V": -0.1, "spread": "0.25 eV"}, "desorption_barrier_of_the_by_product_eV": {"r²SCAN+rVV10": 0.31, "rev-vdW-DF2": 0.29, "optB88-vdW": 0.39, "HSE06-D3(BJ)": 0.35, "ωB97M-V": 0.35, "spread": "0.10 eV (32%)"}, "vibrations": "calculated", "log10_prefactor_per_second_at_250_C": 11.0}, "other_reactions": [{"equation": "Ge–H* + SiMe₃(NMe₂) → Ge–NMe₂* + SiHMe₃", "r²SCAN+rVV10": {"reaction_energy_with_the_by_product_in_the_gas_eV": 0.35}}]}, "SiO₂": {"cell": "1.45 nm², 101 atoms before the gas, 1×1 k-points and 540 eV", "whole_molecule": {"held_by": "1 hydrogen bond between its N and the face's H", "shortest_distances_Å": {"its N to the face's H": 1.61}, "its_most_stretched_bond": "Si–N, by 3%", "bader_charge_of_the_bound_molecule_e": 0.12, "binding_energy_eV": {"r²SCAN+rVV10": -1.08, "rev-vdW-DF2": -1.06, "optB88-vdW": -1.3, "HSE06-D3(BJ)": -1.18, "ωB97M-V": -1.06, "spread": "0.24 eV (22%)"}, "vibrations": "calculated", "desorption": {"log10_prefactor_per_second_at_250_C": 18.4, "log10_rate_constant_per_second": {"r²SCAN+rVV10": [6.5, 8.8, 10.3], "rev-vdW-DF2": [6.8, 9.0, 10.5], "optB88-vdW": [4.0, 6.7, 8.6], "HSE06-D3(BJ)": [5.4, 7.9, 9.6], "ωB97M-V": [6.9, 9.1, 10.6], "spread": [2.9, 2.4, 2.0]}}}, "fastest_reaction_by_r²SCAN+rVV10_at_250_C": {"equation": "O–H* + SiMe₃(NMe₂) → O–SiMe₃* + HNMe₂", "doubts": ["Some of these results are doubtful; see the notes after them."], "sort": "exchange of its NMe₂ with the face's O–H", "lengths_at_its_top_Å": {"O–H, parting": 2.16, "H–N, forming": 1.02, "Si–O, forming": 1.93}, "reaction_energy_with_the_by_product_in_the_gas_eV": {"r²SCAN+rVV10": -0.99, "rev-vdW-DF2": -0.92, "optB88-vdW": -1.02, "HSE06-D3(BJ)": -1.01, "ωB97M-V": -1.0, "spread": "0.10 eV (10%)"}, "desorption_barrier_of_the_by_product_eV": {"r²SCAN+rVV10": 0.51, "rev-vdW-DF2": 0.47, "optB88-vdW": 0.66, "HSE06-D3(BJ)": 0.54, "ωB97M-V": 0.54, "spread": "0.19 eV (37%)"}, "vibrations": "calculated", "log10_prefactor_per_second_at_250_C": 12.1, "notes_on_the_results": {"doubts": ["An approximate top stands in for its transition state, so its rate is rough.", "Its top is a saddle that a separate search of ours found, and wasn't converged again here."]}}}}, "inhibitor_layers": {"H-terminated Ge": {"form": "a layer of SiC₃H₉ from SiMe₃(NMe₂), held by Si–Ge bonds, in place of some of the face's H (SiMe₃(NMe₂) + H* → SiC₃H₉* + C₂H₇N)", "molecules_in_the_cell": 4, "molecules_per_nm2": 3.1, "height_Å": 4.2, "bonds_to_the_face": {"Si–Ge": {"for_each_molecule": 1.0, "mean_Å": 2.4}}, "share_of_the_face_hidden_from_above": 0.92, "widest_opening_from_above_Å": 1.2, "widest_opening_with_one_missing_Å": 4.1, "energy_of_adding_the_first_eV": {"r²SCAN+rVV10": -0.1, "rev-vdW-DF2": -0.12, "optB88-vdW": -0.19, "HSE06-D3(BJ)": -0.36, "ωB97M-V": -0.12, "spread": "0.26 eV (260%)"}, "notes_on_the_results": {"doubts": ["By r²SCAN+rVV10 this form wouldn't be taken up in 100 s at 100 Pa and then stay for a second, between 100 and 300 °C, so the layer may not form.", "At 200 °C, with the inhibitor at 100 Pa and what it gives off at 0.1 Pa, this layer's free energy is about 0.3 eV a cell above that of a layer of 2 molecules, by r²SCAN+rVV10 and a lone molecule's thermal terms. So it would fill only with more of the inhibitor, or less of that gas."]}}, "SiO₂": {"form": "a layer of SiC₃H₉ from SiMe₃(NMe₂), held by Si–O bonds, in place of some of the face's H (SiMe₃(NMe₂) + H* → SiC₃H₉* + C₂H₇N)", "molecules_in_the_cell": 4, "molecules_per_nm2": 2.8, "height_Å": 3.1, "bonds_to_the_face": {"Si–O": {"for_each_molecule": 1.0, "mean_Å": 1.67}}, "share_of_the_face_hidden_from_above": 0.79, "widest_opening_from_above_Å": 3.2, "widest_opening_with_one_missing_Å": 5.1, "face's_protons_left_in_the_cell": {"O–H": 2}, "energy_of_adding_the_first_eV": {"r²SCAN+rVV10": -1.06, "rev-vdW-DF2": -0.97, "optB88-vdW": -1.11, "HSE06-D3(BJ)": -1.12, "ωB97M-V": -1.06, "spread": "0.15 eV (14%)"}, "loss_by_heat": {"equation": "C₃H₉OSi* + H* → C₃H₁₀OSi", "doubts": ["Some of these results are doubtful; see the notes after them."], "reaction_energy_with_the_by_product_in_the_gas_eV": {"r²SCAN+rVV10": 2.16, "rev-vdW-DF2": 1.95, "optB88-vdW": 2.21, "HSE06-D3(BJ)": 2.31, "ωB97M-V": 2.17, "spread": "0.36 eV (17%)"}, "vibrations": "calculated and estimated", "log10_rate_per_molecule_per_second": {"r²SCAN+rVV10": [-5.6, 1.1], "rev-vdW-DF2": [-3.7, -0.4, 1.9], "optB88-vdW": [-6.0, -1.5, 1.2], "HSE06-D3(BJ)": [-7.2, -2.5, 0.2], "ωB97M-V": [-5.7, -1.7, 0.8]}, "notes_on_the_results": {"doubts": ["Its top has no imaginary vibration among the atoms that were moved, so it's very flat, or needs more of the face to move.", "A path with a saddle 0.28 eV lower was passed over, for its poorer product or its other stages.", "The step C₃H₉OSi* + H* → C₃H₁₀OSi uses up a cell's 2 remaining acidic H, so by itself it can take at most 2 of its 4 molecules, and only thins the layer.", "The layer is crowded, in that its weakest molecule gains 0.4 eV less than a lone one in r²SCAN+rVV10. Any one molecule's loss can relieve that, so a fast loss may only thin the layer."]}}, "loss_by_H₂": {"equation": "C₃H₉Si* + H₂ → C₃H₁₀Si + H*", "doubts": ["Some of these results are doubtful; see the notes after them."], "reaction_energy_with_the_by_product_in_the_gas_eV": {"rev-vdW-DF2": 1.13, "HSE06-D3(BJ)": 1.21, "ωB97M-V": 1.29}, "vibrations": "calculated", "log10_rate_per_molecule_per_second": {"rev-vdW-DF2": [-24.9, -19.4, -15.7], "optB88-vdW": [-25.6, -16.1], "HSE06-D3(BJ)": [-25.7, -16.2], "ωB97M-V": [-27.4, -21.4, -17.4]}, "notes_on_the_results": {"doubts": ["The layer is crowded, in that its weakest molecule gains 0.4 eV less than a lone one in r²SCAN+rVV10. Any one molecule's loss can relieve that, so a fast loss may only thin the layer."]}}}}, "precursor_on_a_full_layer": {"H-terminated Ge": "It wasn't calculated, since this layer isn't shown to stay at any of these temperatures, by any of the methods.", "SiO₂": {"note": "These take the layer as given, though r²SCAN+rVV10 doesn't show it to stay at 350 °C.", "cell": "1.45 nm², with 149 atoms in the slab and its layer, 1×1 k-points and a cutoff of 540 eV", "not_searched": ["No attack on the inhibitor was searched, since none of the usual sorts suits it and this precursor."], "whole_molecule": {"held_by": "no bond or hydrogen bond, going by distances", "shortest_distances_Å": {"its O to the face's Si": 3.42}, "height_of_its_Ru_above_the_undisturbed_layer's_highest_heavy_atom_Å": 1.5, "bader_charge_of_the_bound_molecule_e": -0.02, "binding_energy_eV": {"r²SCAN+rVV10": -0.53, "rev-vdW-DF2": -0.45, "optB88-vdW": -0.72, "HSE06-D3(BJ)": -0.57, "ωB97M-V": -0.59, "spread": "0.27 eV (51%)"}, "vibrations": "estimated", "desorption": {"log10_rate_constant_per_second": {"r²SCAN+rVV10": [12.6, "at once", "at once"], "rev-vdW-DF2": ["at once", "at once", "at once"], "optB88-vdW": [10.3, 11.7, 12.6], "HSE06-D3(BJ)": [12.1, "at once", "at once"], "ωB97M-V": [11.8, 12.9, "at once"]}}}, "other_reactions": [{"equation": "O–H* + Ru(tmm)(CO)₃ → O–Ru(CO)₃(tmm·H)*", "doubts": ["Some of these results are doubtful; see the notes after them."], "r²SCAN+rVV10": {"reaction_energy_eV": 1.49}, "notes_on_the_results": {"doubts": ["At 250 °C its product mostly falls back.", "Its saddle wasn't followed down to the reactants and the products."]}}]}}, "precursor_on_a_layer_with_one_molecule_missing": {"H-terminated Ge": "It wasn't calculated, since this layer isn't shown to stay at any of these temperatures, by any of the methods.", "SiO₂": {"note": "These take the layer as given, though r²SCAN+rVV10 doesn't show it to stay at 350 °C.", "cell": "1.45 nm², with 137 atoms in the slab and its layer, 1×1 k-points and a cutoff of 540 eV", "not_searched": ["No attack on the inhibitor was searched, since none of the usual sorts suits it and this precursor."], "whole_molecule": {"held_by": "no bond or hydrogen bond, going by distances", "shortest_distances_Å": {"its H to the face's Si": 3.04}, "height_of_its_Ru_above_the_undisturbed_layer's_highest_heavy_atom_Å": 0.5, "bader_charge_of_the_bound_molecule_e": -0.01, "binding_energy_eV": {"r²SCAN+rVV10": -0.66, "rev-vdW-DF2": -0.52, "optB88-vdW": -0.85, "HSE06-D3(BJ)": -0.64, "ωB97M-V": -0.72, "spread": "0.33 eV (50%)"}, "vibrations": "estimated", "desorption": {"log10_prefactor_per_second_at_250_C": 17.6, "log10_rate_constant_per_second": {"r²SCAN+rVV10": [11.0, 12.3, "at once"], "rev-vdW-DF2": [12.6, "at once", "at once"], "optB88-vdW": [8.8, 10.5, 11.6], "HSE06-D3(BJ)": [12.4, "at once"], "ωB97M-V": [10.4, 11.8, 12.7]}}}, "fastest_reaction_by_r²SCAN+rVV10_at_250_C": {"equation": "O–H* + Ru(tmm)(CO)₃ → O–Ru(CO)₃(tmm·H)*", "doubts": ["Some of these results are doubtful; see the notes after them."], "sort": "addition of the face's O–H to its tmm ligand and its Ru", "lengths_at_its_top_Å": {"O–H, parting": 1.6, "H–C, forming": 1.22, "Ru–O, forming": 3.1}, "reaction_energy_eV": {"rev-vdW-DF2": 0.03, "optB88-vdW": -0.38, "HSE06-D3(BJ)": -0.05, "ωB97M-V": -0.35}, "vibrations": "estimated", "log10_prefactor_per_second_at_250_C": 12.5, "notes_on_the_results": {"doubts": ["By r²SCAN+rVV10 at 250 °C its product mostly falls back, so its rate rests on the assumed further step, and would be higher if that is quicker."]}}, "other_reactions": [{"equation": "Ru(tmm)(CO)₃ → Ru(tmm)(CO)₂* + CO", "r²SCAN+rVV10": {"reaction_energy_with_the_by_product_in_the_gas_eV": 1.1}}]}}, "comparison": {"about": "These are calculated steps on ideal slabs, and no forecast of whether or where a film grows, even where the methods agree. A rule that we built on such steps called 22 of 50 published cases of selective deposition rightly (44%), where always saying “no selectivity” gets 25. What follows comes from the same states as the rates above. The precursor's uptake is how often an empty site gains it for at least a second. Where the bound molecule stays that long, every collision is assumed to count, less any that a calculated saddle before that state turns back. Otherwise it's the collisions times the chance of its likeliest reaction that leaves its central atom there. It has a range where a product can fall back or carry that atom off, or where the whole molecule, if it ignored its neighbours, would fill most sites but leaves within a second, as the further step that uses that state up takes a second or no time. Where r²SCAN+rVV10 has a by-product leave within that second, its calculated exit is the further step, and gives no range. By our own criterion the inhibitor stays where a lone molecule takes the layer's form within 100 s at 100 Pa, and then can't return to the gas within a second. A form that loses an H to a metal, or an acidic one to a bare metallic nitride's N or a metal's adsorbed O (whose hop to the metal is assumed), stays instead unless it's over 0.2 eV uphill in free energy, with that H adsorbed or gone as H₂ at 0.1 Pa, and always where we lack the H's energy. The layer is then taken to be complete, unless heat removes one of its molecules, or takes one over the top of a scission on a metal (other than a β hydrogen's), within a second, which may only thin it, and the precursor then has no rate. Nor has it where a form that wouldn't last crosses such a top, or loses one of two fragments other than H, sooner than it returns to the gas. Otherwise, where no form stays the surface is taken to be clean, though a few molecules may still break there, and where only another form does, whose layer wasn't calculated, the precursor has no rate. A layer is full by our own cut-off on what a further molecule gains, and a missing molecule's site is as it was before the inhibitor came. Further bonds, cross-links and reactions of a molecule's leftover ligands are left out, and only a few sorts of loss were searched. A form that has given off a by-product is assumed not to return, though on a hydroxylated oxide it might, by taking a neighbouring OH's proton.", "the_inhibitor's_fate": {"H-terminated Ge": {"r²SCAN+rVV10": ["reacts too slowly to stay", "reacts too slowly to stay", "reacts too slowly to stay"], "rev-vdW-DF2": ["reacts too slowly to stay", "reacts too slowly to stay", "reacts too slowly to stay"], "optB88-vdW": ["reacts too slowly to stay", "reacts too slowly to stay", "reacts too slowly to stay"], "HSE06-D3(BJ)": ["reacts too slowly to stay", "reacts too slowly to stay", "reacts too slowly to stay"], "ωB97M-V": ["reacts too slowly to stay", "reacts too slowly to stay", "reacts too slowly to stay"]}, "SiO₂": {"r²SCAN+rVV10": ["stays", "stays", "is thinned by heat"], "rev-vdW-DF2": ["stays", "stays", "is thinned by heat"], "optB88-vdW": ["stays", "stays", "is thinned by heat"], "HSE06-D3(BJ)": ["stays", "stays", "is thinned by heat"], "ωB97M-V": ["stays", "stays", "is thinned by heat"]}}, "log10_of_the_precursor's_uptake_on_H-terminated Ge_over_that_on_SiO₂": {"without the inhibitor": {"r²SCAN+rVV10": [-8.9, -6.0, "-5.2 to -2.6"], "rev-vdW-DF2": [-6.5, "-4.8 to -3.1", "-3.6 to -0.1"], "optB88-vdW": [-8.6, "-6.6 to -4.9", "-5.1 to -1.6"], "HSE06-D3(BJ)": [-9.4, "-7.1 to -5.6", "-5.6 to -2.3"], "spread": [2.9, 2.9, 2.5]}}, "at_250_C": {"the inhibitor": "By r²SCAN+rVV10, on H-terminated Ge the inhibitor reacts too slowly to stay, and on SiO₂ it stays. On SiO₂ the inhibitor's own barrier is rough, as its top is no saddle. On SiO₂ heat removes a better-held molecule of the layer in very roughly 10^1 s (C₃H₉OSi* + H* → C₃H₁₀OSi, +2.2 eV), but that uses up the acidic H, and so only thins it. What that leaves can differ from the calculated gap. On SiO₂ one more molecule would still lower the free energy, by about 0.5 eV. On SiO₂ our full layer is denser than most measured trimethylsilyl layers on silica, so a real one may block far less.", "without the inhibitor": "By r²SCAN+rVV10, on H-terminated Ge the precursor is taken up by reacting (Ge–H* + Ru(tmm)(CO)₃ → Ge–Ru(CO)₃(tmm·H)*), at about 10^-10 s⁻¹. On H-terminated Ge every H is taken to stay, but some may leave as H₂ at this temperature, and the uptake at the freed atoms, which is left out, could be far faster and so overturn any lead of the other face's. On SiO₂ the precursor is taken up by reacting (O–H* + Ru(tmm)(CO)₃ → O–Ru(CO)₃(tmm·H)*), at about 10^-4 s⁻¹. Its calculated uptake is at least tenfold faster on SiO₂ by all 4 methods."}}}